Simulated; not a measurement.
{"formula": "Mg5Rh2ZnIn2", "space_group": "P4/mbm", "property": "relaxed structure and formation energy", "method": {"name": "r²SCAN", "program": "dft", "known_error": "On alloys and other crystals with few anions or none in our tests, it missed measured formation enthalpies by 0.05 eV per atom and volumes by 1.5% on average. Its competing phases and elements may have used any of our builds. Put on one zero, their energies agreed within 0.13 meV per atom in nine of ten, but about one magnetic run in fifty ended in another state."}, "notes": ["A learned potential took the relaxation's first steps, and DFT finished it. No distortion of lower symmetry was looked for, except any that an order of spins or orbitals brings, so the crystal may be unstable against one.", "The hull is built from a list of measured and predicted phases of these elements, in the same method. Most of those were relaxed by a learned potential and then loosely by DFT, which in a few left the potential's cell as it was.", "In our tests the cohesive energies of 22 transition metals missed by 0.4 eV per atom on average, and a compound carries its elements' errors in proportion.", "The states at the Fermi level are averaged over about 0.1 eV.", "A label such as Mg1 counts that element's sites, in the structure's order.", "Our list of phases has no other structure of this formula, so none was compared."], "values": {"formation_energy_eV_per_atom": -0.274, "energy_above_hull_meV_per_atom": 114, "cohesive_energy_eV_per_atom": 2.84, "band_gap_eV": 0.0, "states_at_fermi_level_per_eV_per_atom": 0.41, "unenhanced_sommerfeld_coefficient_mJ_per_K2_per_mol_of_atoms": 0.97, "density_g_per_cm3": 5.47, "volume_Å3_per_atom": 18.88, "magnetic_order": "none", "dimensions_of_bonding": 3, "is_polar": false, "nearest_neighbours_Å": {"Mg–Rh": 2.63, "Rh–In": 2.82, "Mg–Zn": 2.94}, "neighbours": {"Mg1": "4 Rh at 2.63 Å, 4 Mg at 2.93 Å and 4 In at 3.11 Å", "Mg2": "2 Rh at 2.69 Å, 4 Mg (2 at 2.93 and 2 at 2.97 Å), 2 Zn at 2.94 Å and 4 In (2 at 3.17 and 2 at 3.38 Å)", "Rh": "6 Mg (2 at 2.63 and 4 at 2.69 Å) and 3 In (1 at 2.82 and 2 at 2.84 Å)", "Zn": "8 Mg at 2.94 Å [distorted cube]", "In": "3 Rh (1 at 2.82 and 2 at 2.84 Å) and 10 Mg (2 at 3.11, 4 at 3.17 and 4 at 3.38 Å)"}, "shortest_distances_of_other_pairs_Å": {"Rh–Rh": 3.25, "Zn–In": 3.55, "Rh–Zn": 3.81}, "lowest_mixture_of_other_formulas": [{"formula": "Mg3RhIn", "space_group": "Cmcm", "share_of_atoms": 0.625, "formation_energy_eV_per_atom": -0.377, "structure_is_by_analogy": true}, {"formula": "Mg2RhZn3", "space_group": "R-3m", "share_of_atoms": 0.2, "formation_energy_eV_per_atom": -0.399, "structure_is_from": "Alexandria"}, {"formula": "Mg2RhIn3", "space_group": "Pmma", "share_of_atoms": 0.1, "formation_energy_eV_per_atom": -0.337, "structure_is_by_analogy": true}, {"formula": "MgRhIn", "space_group": "P4_2/mmc", "share_of_atoms": 0.075, "formation_energy_eV_per_atom": -0.513, "structure_is_from": "Alexandria"}], "energy_above_that_mixture_meV_per_atom": 114}, "structure": {"cell": {"a": 9.572, "c": 4.122}, "sites": [["Mg", "2c", 0, 0.5, 0.5], ["Mg", "8j", 0.0791, 0.2045, 0.5], ["Rh", "4g", 0.3799, 0.8799, 0], ["Zn", "2a", 0, 0, 0], ["In", "4g", 0.1718, 0.6718, 0]], "relaxed_in": "r²SCAN", "before_relaxation": {"source": "a calculated one from the Alexandria database", "space_group": "P4/mbm", "cell": {"a": 9.621, "c": 4.183}, "sites": [["Mg", "2c", 0, 0.5, 0.5], ["Mg", "8j", 0.0779, 0.2045, 0.5], ["Rh", "4g", 0.3798, 0.8798, 0], ["Zn", "2a", 0, 0, 0], ["In", "4g", 0.1725, 0.6725, 0]]}}, "notes_on_the_results": {"notes": ["The formation energy is relative to hcp Mg, fcc Rh, hcp Zn and tetragonal In.", "No lower state came from starting with parallel or opposed spins."]}, "run_times": {"relaxation_and_ground_state": ["The learned potential PET-MAD, first guess at the structure, which DFT may not use (20 atoms): 13 s on 4 vCPUs (Intel Xeon).", "r²SCAN single point, 6 runs (20 atoms): from 12 s (80 k-points, light settings) to 44 s (80 k-points, spin-polarised, light settings) on 4 vCPUs (Intel Xeon), summing to 3.0 min.", "r²SCAN single point, 6 runs: from 7 s (20 atoms, 252 k-points) to 60 s (40 atoms, 54 k-points, spin-polarised, light settings) on 16 vCPUs, summing to 2.4 min.", "r²SCAN relaxation (20 atoms, 108 k-points, 5 steps): 13 s on 16 vCPUs (Intel Xeon).", "r²SCAN single point with band energies (20 atoms, 112 k-points, bands at 90 k-points): 48 s on 16 vCPUs (Intel Xeon).", "Together these used 68 vCPU-minutes."]}}